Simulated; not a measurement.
{"formula": "Y5Ru2Te2", "space_group": "Cmcm", "property": "magnetic ground state among collinear orders", "method": {"name": "r²SCAN+rVV10", "program": "dft", "known_error": "On metals with no moment on V to Ni or in an f shell in our tests, it told rightly whether a magnet has a net moment or is an antiferromagnet in 4 of 7, gave moments to 7 of 18 that have no magnetic order, and made weak magnets' moments several times too large. Its competing phases and elements may have used any of our builds. Put on one zero, their energies agreed within 0.13 meV per atom in nine of ten, but about one magnetic run in fifty ended in another state."}, "notes": ["The moments are spins alone, and a site's is that within a sphere whose radius is about 0.4 of its atom's shortest bond.", "A label such as Y1 counts that element's sites, in the structure's order.", "The values with spin–orbit coupling rest on a further run, with no atom moved and the spins started along c. All the others leave it out."], "caution": "Some of these results are doubtful; see the notes after them.", "values": {"magnetic_order": "antiferromagnetic", "kind_of_order_is_decided_in_this_method": false, "net_moment_μB_per_formula_unit": 0.0, "site_moments_μB": {"Y1": [0.18, -0.18], "Ru2": [0.1, -0.1]}, "with_spin_orbit": {"sizes_of_spin_moments_μB": {"Y": {"from": 0.01, "to": 0.18}}}, "without_it_on_the_same_k_points": {"sizes_of_spin_moments_μB": {"Y": {"from": 0.01, "to": 0.18}}}, "list_of_orders": [{"order": "parallel spins", "energy_meV_per_magnetic_atom": 0}, {"order": "the ground state's order (spins opposed in all of the Y1–Y1 pairs at 7.99 Å and none at 8.28 Å)", "energy_meV_per_magnetic_atom": 0.4}, {"order": "spins opposed in all of the Y1–Y1 pairs at 7.99 Å and half at 8.28 Å", "energy_meV_per_magnetic_atom": 1.6}, {"order": "spins opposed in none of the Y1–Y1 pairs at 7.99 Å and half at 8.28 Å", "energy_meV_per_magnetic_atom": 2.7}]}, "structure": {"cell": {"a": 3.954, "b": 15.532, "c": 15.112}, "sites": [["Y", "4c", 0, 0.1092, 0.25], ["Y", "8f", 0, 0.2422, 0.6282], ["Y", "8f", 0, 0.4642, 0.1232], ["Ru", "4c", 0, 0.3116, 0.25], ["Ru", "4c", 0, 0.9212, 0.25], ["Te", "8f", 0, 0.1182, 0.0375]], "relaxed_in": "r²SCAN+rVV10", "starting_structure": "a calculated one from the Open Quantum Materials Database"}, "ground_state": {"method": "r²SCAN+rVV10", "program": "dft", "energy_above_hull_meV_per_atom": 32}, "notes_on_the_results": {"notes": ["By their coarse meshes of k-points, the list's energies can be several meV off.", "Another structure of this formula, one from Alexandria in space group Cmce, lies 12 meV per atom below the crystal.", "The magnetic order is undecided, since the lowest states are too close to rank with confidence. One of them has a net moment of 0.9 μB per formula unit, and the values are for another. Spins are parallel out to 4.92 Å, and opposed in all of the Ru2–Y1 pairs at 5.23 Å and in none at 7.57 Å. The spins form (010) layers 2.9 to 4.8 Å apart, two up and two down. DFT often gives a metal weak moments that the real one lacks, so this one's may not be real.", "This is the lowest state found from ten collinear starts. The list's distances and energies, per magnetic atom, are from rougher runs with fewer k-points, on the structure relaxed from parallel spins. With the two compared states relaxed and with the full k-points, this state lies 1.9 meV per magnetic atom below parallel spins. The list leaves out the state without moments, which lies at +14.8. The atoms that count as magnetic here are 1/5 of the Y and half of the Ru."]}}